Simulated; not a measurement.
{"series": "dissociative adsorption, as the strain changes (reaction: AsH₃(g) → AsH₂* + H*; crystal: GaAs; face: (110); cover of the other sites: none; at two bonded surface atoms (bare Ga and bare As))", "what_changes": "the strain", "about": "These values are gathered from the members' own records, and the series may have further members that aren't given here. A pair of members is compared in the methods that have both. The methods disagree on it if two put it in opposite orders, each by more than any stated margin, and it's otherwise too close to tell if one is within that margin. Signs are counted likewise. A percentage is null where the mean size is within the margin. Agreement between methods doesn't show that they're right.", "quantities": [{"quantity": "the barrier from the lowest earlier minimum on the surface to the saddle, in eV", "methods_and_checks": ["Plane-wave PAW DFT on slabs in the DFT code, with no zero-point terms. A learned potential proposed the structures, r²SCAN+rVV10 converged them, and any other method is a single point on those. This sort of step missed our check against measurements. Against 3 measured activation energies of hydrides' and HCl's sticking on Si(001) and Ge(001), with zero-point terms added and the lowest of our mechanisms for each, r²SCAN+rVV10 was off by 0.33 eV on average (98% of their mean size), and too low in each. On the same structures the error was 0.26 eV (77%) in HSE06-D3(BJ), 0.21 eV (62%) in rev-vdW-DF2, 0.19 eV (57%) in RPBE. An apparent activation energy of sticking is only a rough measure of the saddle's energy from the gas. RPBE has no dispersion term, so can put a state that dispersion binds, as it does a large adsorbed molecule, far too high. The methods' agreement is therefore also counted without it."], "members": [{"member": "strained by −3.0% in its plane", "r²SCAN+rVV10": 1.2, "HSE06-D3(BJ)": 1.27, "rev-vdW-DF2": 1.08, "RPBE": 1.11, "ωB97M-V": 1.5}, {"member": "strained by −1.5% in its plane", "r²SCAN+rVV10": 1.2, "HSE06-D3(BJ)": 1.27, "rev-vdW-DF2": 1.08, "RPBE": 1.11, "ωB97M-V": 1.5}, {"member": "none", "r²SCAN+rVV10": 1.19, "HSE06-D3(BJ)": 1.25, "rev-vdW-DF2": 1.16, "RPBE": 1.17, "ωB97M-V": 1.52}, {"member": "strained by +1.5% in its plane", "r²SCAN+rVV10": 1.15, "HSE06-D3(BJ)": 1.2, "rev-vdW-DF2": 1.12, "RPBE": 1.13, "ωB97M-V": 1.47}, {"member": "strained by +3.0% in its plane", "r²SCAN+rVV10": 1.1, "HSE06-D3(BJ)": 1.16, "rev-vdW-DF2": 1.08, "RPBE": 1.1, "ωB97M-V": 1.42}], "agreement": {"margin": 0.03, "all methods but RPBE": {"on_each_member's_sign": {"agree": 5, "disagree": 0}, "on_each_pair's_order": {"agree": 3, "disagree": 2, "too_close_to_tell": 5}}, "all methods": {"on_each_member's_sign": {"agree": 5, "disagree": 0}, "on_each_pair's_order": {"agree": 2, "disagree": 2, "too_close_to_tell": 6}}, "HSE06-D3(BJ) against r²SCAN+rVV10": {"on_each_member's_sign": {"agree": 5, "disagree": 0}, "on_each_pair's_order": {"agree": 7, "disagree": 0, "too_close_to_tell": 3}, "mean_difference": 0.062, "mean_absolute_difference_as_percent_of_the_mean_size": 5.3, "mean_absolute_difference_in_changes_between_members_as_percent_of_their_mean_size": 20.0}, "rev-vdW-DF2 against r²SCAN+rVV10": {"on_each_member's_sign": {"agree": 5, "disagree": 0}, "on_each_pair's_order": {"agree": 3, "disagree": 2, "too_close_to_tell": 5}, "mean_difference": -0.064, "mean_absolute_difference_as_percent_of_the_mean_size": 5.5, "mean_absolute_difference_in_changes_between_members_as_percent_of_their_mean_size": 116.0}, "ωB97M-V against r²SCAN+rVV10": {"on_each_member's_sign": {"agree": 5, "disagree": 0}, "on_each_pair's_order": {"agree": 5, "disagree": 0, "too_close_to_tell": 5}, "mean_difference": 0.314, "mean_absolute_difference_as_percent_of_the_mean_size": 26.9, "mean_absolute_difference_in_changes_between_members_as_percent_of_their_mean_size": 32.0}, "RPBE against r²SCAN+rVV10": {"on_each_member's_sign": {"agree": 5, "disagree": 0}, "on_each_pair's_order": {"agree": 2, "disagree": 0, "too_close_to_tell": 8}, "mean_difference": -0.044, "mean_absolute_difference_as_percent_of_the_mean_size": 3.8, "mean_absolute_difference_in_changes_between_members_as_percent_of_their_mean_size": 100.0}}}, {"quantity": "the largest rise on the whole way from the reactants to the products, any desorption included, in eV", "methods_and_checks": ["Plane-wave PAW DFT on slabs in the DFT code, with no zero-point terms. A learned potential proposed the structures, r²SCAN+rVV10 converged them, and any other method is a single point on those. This sort of step missed our check against measurements. Against 3 measured activation energies of hydrides' and HCl's sticking on Si(001) and Ge(001), with zero-point terms added and the lowest of our mechanisms for each, r²SCAN+rVV10 was off by 0.33 eV on average (98% of their mean size), and too low in each. On the same structures the error was 0.26 eV (77%) in HSE06-D3(BJ), 0.21 eV (62%) in rev-vdW-DF2, 0.19 eV (57%) in RPBE. An apparent activation energy of sticking is only a rough measure of the saddle's energy from the gas. RPBE has no dispersion term, so can put a state that dispersion binds, as it does a large adsorbed molecule, far too high. The methods' agreement is therefore also counted without it."], "members": [{"member": "strained by −3.0% in its plane", "r²SCAN+rVV10": 1.2, "HSE06-D3(BJ)": 1.27, "rev-vdW-DF2": 1.08, "RPBE": 1.11, "ωB97M-V": 1.5}, {"member": "strained by −1.5% in its plane", "r²SCAN+rVV10": 1.2, "HSE06-D3(BJ)": 1.27, "rev-vdW-DF2": 1.08, "RPBE": 1.11, "ωB97M-V": 1.5}, {"member": "none", "r²SCAN+rVV10": 1.19, "HSE06-D3(BJ)": 1.25, "rev-vdW-DF2": 1.16, "RPBE": 1.17, "ωB97M-V": 1.52}, {"member": "strained by +1.5% in its plane", "r²SCAN+rVV10": 1.15, "HSE06-D3(BJ)": 1.2, "rev-vdW-DF2": 1.12, "RPBE": 1.13, "ωB97M-V": 1.47}, {"member": "strained by +3.0% in its plane", "r²SCAN+rVV10": 1.1, "HSE06-D3(BJ)": 1.16, "rev-vdW-DF2": 1.08, "RPBE": 1.1, "ωB97M-V": 1.42}], "agreement": {"margin": 0.03, "all methods but RPBE": {"on_each_member's_sign": {"agree": 5, "disagree": 0}, "on_each_pair's_order": {"agree": 3, "disagree": 2, "too_close_to_tell": 5}}, "all methods": {"on_each_member's_sign": {"agree": 5, "disagree": 0}, "on_each_pair's_order": {"agree": 2, "disagree": 2, "too_close_to_tell": 6}}, "HSE06-D3(BJ) against r²SCAN+rVV10": {"on_each_member's_sign": {"agree": 5, "disagree": 0}, "on_each_pair's_order": {"agree": 7, "disagree": 0, "too_close_to_tell": 3}, "mean_difference": 0.062, "mean_absolute_difference_as_percent_of_the_mean_size": 5.3, "mean_absolute_difference_in_changes_between_members_as_percent_of_their_mean_size": 20.0}, "rev-vdW-DF2 against r²SCAN+rVV10": {"on_each_member's_sign": {"agree": 5, "disagree": 0}, "on_each_pair's_order": {"agree": 3, "disagree": 2, "too_close_to_tell": 5}, "mean_difference": -0.064, "mean_absolute_difference_as_percent_of_the_mean_size": 5.5, "mean_absolute_difference_in_changes_between_members_as_percent_of_their_mean_size": 116.0}, "ωB97M-V against r²SCAN+rVV10": {"on_each_member's_sign": {"agree": 5, "disagree": 0}, "on_each_pair's_order": {"agree": 5, "disagree": 0, "too_close_to_tell": 5}, "mean_difference": 0.314, "mean_absolute_difference_as_percent_of_the_mean_size": 26.9, "mean_absolute_difference_in_changes_between_members_as_percent_of_their_mean_size": 32.0}, "RPBE against r²SCAN+rVV10": {"on_each_member's_sign": {"agree": 5, "disagree": 0}, "on_each_pair's_order": {"agree": 2, "disagree": 0, "too_close_to_tell": 8}, "mean_difference": -0.044, "mean_absolute_difference_as_percent_of_the_mean_size": 3.8, "mean_absolute_difference_in_changes_between_members_as_percent_of_their_mean_size": 100.0}}}, {"quantity": "the saddle's energy from the gas, in eV", "methods_and_checks": ["Plane-wave PAW DFT on slabs in the DFT code, with no zero-point terms. A learned potential proposed the structures, r²SCAN+rVV10 converged them, and any other method is a single point on those. This sort of step missed our check against measurements. Against 3 measured activation energies of hydrides' and HCl's sticking on Si(001) and Ge(001), with zero-point terms added and the lowest of our mechanisms for each, r²SCAN+rVV10 was off by 0.33 eV on average (98% of their mean size), and too low in each. On the same structures the error was 0.26 eV (77%) in HSE06-D3(BJ), 0.21 eV (62%) in rev-vdW-DF2, 0.19 eV (57%) in RPBE. An apparent activation energy of sticking is only a rough measure of the saddle's energy from the gas. RPBE has no dispersion term, so can put a state that dispersion binds, as it does a large adsorbed molecule, far too high. The methods' agreement is therefore also counted without it."], "members": [{"member": "strained by −3.0% in its plane", "r²SCAN+rVV10": 0.56, "HSE06-D3(BJ)": 0.44, "rev-vdW-DF2": 0.6, "RPBE": 1.1, "ωB97M-V": 0.85}, {"member": "strained by −1.5% in its plane", "r²SCAN+rVV10": 0.54, "HSE06-D3(BJ)": 0.44, "rev-vdW-DF2": 0.58, "RPBE": 1.08, "ωB97M-V": 0.84}, {"member": "none", "r²SCAN+rVV10": 0.53, "HSE06-D3(BJ)": 0.41, "rev-vdW-DF2": 0.66, "RPBE": 1.14, "ωB97M-V": 0.86}, {"member": "strained by +1.5% in its plane", "r²SCAN+rVV10": 0.48, "HSE06-D3(BJ)": 0.36, "rev-vdW-DF2": 0.61, "RPBE": 1.08, "ωB97M-V": 0.8}, {"member": "strained by +3.0% in its plane", "r²SCAN+rVV10": 0.44, "HSE06-D3(BJ)": 0.32, "rev-vdW-DF2": 0.57, "RPBE": 1.03, "ωB97M-V": 0.76}], "agreement": {"margin": 0.03, "all methods but RPBE": {"on_each_member's_sign": {"agree": 5, "disagree": 0}, "on_each_pair's_order": {"agree": 3, "disagree": 0, "too_close_to_tell": 7}}, "all methods": {"on_each_member's_sign": {"agree": 5, "disagree": 0}, "on_each_pair's_order": {"agree": 3, "disagree": 0, "too_close_to_tell": 7}}, "HSE06-D3(BJ) against r²SCAN+rVV10": {"on_each_member's_sign": {"agree": 5, "disagree": 0}, "on_each_pair's_order": {"agree": 7, "disagree": 0, "too_close_to_tell": 3}, "mean_difference": -0.116, "mean_absolute_difference_as_percent_of_the_mean_size": 22.7, "mean_absolute_difference_in_changes_between_members_as_percent_of_their_mean_size": 13.3}, "rev-vdW-DF2 against r²SCAN+rVV10": {"on_each_member's_sign": {"agree": 5, "disagree": 0}, "on_each_pair's_order": {"agree": 3, "disagree": 0, "too_close_to_tell": 7}, "mean_difference": 0.094, "mean_absolute_difference_as_percent_of_the_mean_size": 18.4, "mean_absolute_difference_in_changes_between_members_as_percent_of_their_mean_size": 90.0}, "ωB97M-V against r²SCAN+rVV10": {"on_each_member's_sign": {"agree": 5, "disagree": 0}, "on_each_pair's_order": {"agree": 7, "disagree": 0, "too_close_to_tell": 3}, "mean_difference": 0.312, "mean_absolute_difference_as_percent_of_the_mean_size": 61.2, "mean_absolute_difference_in_changes_between_members_as_percent_of_their_mean_size": 33.3}, "RPBE against r²SCAN+rVV10": {"on_each_member's_sign": {"agree": 5, "disagree": 0}, "on_each_pair's_order": {"agree": 5, "disagree": 0, "too_close_to_tell": 5}, "mean_difference": 0.576, "mean_absolute_difference_as_percent_of_the_mean_size": 112.9, "mean_absolute_difference_in_changes_between_members_as_percent_of_their_mean_size": 66.7}}}, {"quantity": "the adsorption energy, in eV", "methods_and_checks": ["Plane-wave PAW DFT on slabs in the DFT code, with no zero-point terms. A learned potential proposed the structures, r²SCAN+rVV10 converged them, and any other method is a single point on those. This sort of step missed our check against measurements. Against 3 measured activation energies of hydrides' and HCl's sticking on Si(001) and Ge(001), with zero-point terms added and the lowest of our mechanisms for each, r²SCAN+rVV10 was off by 0.33 eV on average (98% of their mean size), and too low in each. On the same structures the error was 0.26 eV (77%) in HSE06-D3(BJ), 0.21 eV (62%) in rev-vdW-DF2, 0.19 eV (57%) in RPBE. An apparent activation energy of sticking is only a rough measure of the saddle's energy from the gas. RPBE has no dispersion term, so can put a state that dispersion binds, as it does a large adsorbed molecule, far too high. The methods' agreement is therefore also counted without it."], "members": [{"member": "strained by −3.0% in its plane", "r²SCAN+rVV10": -0.64, "HSE06-D3(BJ)": -0.82, "rev-vdW-DF2": -0.49, "RPBE": -0.01, "ωB97M-V": -0.65}, {"member": "strained by −1.5% in its plane", "r²SCAN+rVV10": -0.65, "HSE06-D3(BJ)": -0.83, "rev-vdW-DF2": -0.5, "RPBE": -0.04, "ωB97M-V": -0.66}, {"member": "none", "r²SCAN+rVV10": -0.66, "HSE06-D3(BJ)": -0.84, "rev-vdW-DF2": -0.5, "RPBE": -0.04, "ωB97M-V": -0.67}, {"member": "strained by +1.5% in its plane", "r²SCAN+rVV10": -0.66, "HSE06-D3(BJ)": -0.84, "rev-vdW-DF2": -0.51, "RPBE": -0.05, "ωB97M-V": -0.67}, {"member": "strained by +3.0% in its plane", "r²SCAN+rVV10": -0.66, "HSE06-D3(BJ)": -0.84, "rev-vdW-DF2": -0.51, "RPBE": -0.07, "ωB97M-V": -0.66}], "agreement": {"margin": 0.03, "all methods but RPBE": {"on_each_member's_sign": {"agree": 5, "disagree": 0}, "on_each_pair's_order": {"agree": 0, "disagree": 0, "too_close_to_tell": 10}}, "all methods": {"on_each_member's_sign": {"agree": 4, "disagree": 0, "too_close_to_tell": 1}, "on_each_pair's_order": {"agree": 0, "disagree": 0, "too_close_to_tell": 10}}, "HSE06-D3(BJ) against r²SCAN+rVV10": {"on_each_member's_sign": {"agree": 5, "disagree": 0}, "on_each_pair's_order": {"agree": 0, "disagree": 0, "too_close_to_tell": 10}, "mean_difference": -0.18, "mean_absolute_difference_as_percent_of_the_mean_size": 27.5, "mean_absolute_difference_in_changes_between_members_as_percent_of_their_mean_size": null}, "rev-vdW-DF2 against r²SCAN+rVV10": {"on_each_member's_sign": {"agree": 5, "disagree": 0}, "on_each_pair's_order": {"agree": 0, "disagree": 0, "too_close_to_tell": 10}, "mean_difference": 0.152, "mean_absolute_difference_as_percent_of_the_mean_size": 23.2, "mean_absolute_difference_in_changes_between_members_as_percent_of_their_mean_size": null}, "ωB97M-V against r²SCAN+rVV10": {"on_each_member's_sign": {"agree": 5, "disagree": 0}, "on_each_pair's_order": {"agree": 0, "disagree": 0, "too_close_to_tell": 10}, "mean_difference": -0.008, "mean_absolute_difference_as_percent_of_the_mean_size": 1.2, "mean_absolute_difference_in_changes_between_members_as_percent_of_their_mean_size": null}, "RPBE against r²SCAN+rVV10": {"on_each_member's_sign": {"agree": 4, "disagree": 0, "too_close_to_tell": 1}, "on_each_pair's_order": {"agree": 0, "disagree": 0, "too_close_to_tell": 10}, "mean_difference": 0.612, "mean_absolute_difference_as_percent_of_the_mean_size": 93.6, "mean_absolute_difference_in_changes_between_members_as_percent_of_their_mean_size": null}}}, {"quantity": "the reaction energy, in eV", "methods_and_checks": ["Plane-wave PAW DFT on slabs in the DFT code, with no zero-point terms. A learned potential proposed the structures, r²SCAN+rVV10 converged them, and any other method is a single point on those. This sort of step missed our check against measurements. Against 3 measured activation energies of hydrides' and HCl's sticking on Si(001) and Ge(001), with zero-point terms added and the lowest of our mechanisms for each, r²SCAN+rVV10 was off by 0.33 eV on average (98% of their mean size), and too low in each. On the same structures the error was 0.26 eV (77%) in HSE06-D3(BJ), 0.21 eV (62%) in rev-vdW-DF2, 0.19 eV (57%) in RPBE. An apparent activation energy of sticking is only a rough measure of the saddle's energy from the gas. RPBE has no dispersion term, so can put a state that dispersion binds, as it does a large adsorbed molecule, far too high. The methods' agreement is therefore also counted without it."], "members": [{"member": "strained by −3.0% in its plane", "r²SCAN+rVV10": -0.69, "HSE06-D3(BJ)": -0.88, "rev-vdW-DF2": -0.54, "RPBE": -0.06, "ωB97M-V": -0.71}, {"member": "strained by −1.5% in its plane", "r²SCAN+rVV10": -0.73, "HSE06-D3(BJ)": -0.91, "rev-vdW-DF2": -0.58, "RPBE": -0.11, "ωB97M-V": -0.75}, {"member": "none", "r²SCAN+rVV10": -0.73, "HSE06-D3(BJ)": -0.91, "rev-vdW-DF2": -0.57, "RPBE": -0.1, "ωB97M-V": -0.73}, {"member": "strained by +1.5% in its plane", "r²SCAN+rVV10": -0.77, "HSE06-D3(BJ)": -0.95, "rev-vdW-DF2": -0.61, "RPBE": -0.15, "ωB97M-V": -0.78}, {"member": "strained by +3.0% in its plane", "r²SCAN+rVV10": -0.81, "HSE06-D3(BJ)": -0.99, "rev-vdW-DF2": -0.65, "RPBE": -0.2, "ωB97M-V": -0.83}], "agreement": {"margin": 0.03, "all methods but RPBE": {"on_each_member's_sign": {"agree": 5, "disagree": 0}, "on_each_pair's_order": {"agree": 6, "disagree": 0, "too_close_to_tell": 4}}, "all methods": {"on_each_member's_sign": {"agree": 5, "disagree": 0}, "on_each_pair's_order": {"agree": 6, "disagree": 0, "too_close_to_tell": 4}}, "HSE06-D3(BJ) against r²SCAN+rVV10": {"on_each_member's_sign": {"agree": 5, "disagree": 0}, "on_each_pair's_order": {"agree": 7, "disagree": 0, "too_close_to_tell": 3}, "mean_difference": -0.182, "mean_absolute_difference_as_percent_of_the_mean_size": 24.4, "mean_absolute_difference_in_changes_between_members_as_percent_of_their_mean_size": 7.1}, "rev-vdW-DF2 against r²SCAN+rVV10": {"on_each_member's_sign": {"agree": 5, "disagree": 0}, "on_each_pair's_order": {"agree": 7, "disagree": 0, "too_close_to_tell": 3}, "mean_difference": 0.156, "mean_absolute_difference_as_percent_of_the_mean_size": 20.9, "mean_absolute_difference_in_changes_between_members_as_percent_of_their_mean_size": 10.7}, "ωB97M-V against r²SCAN+rVV10": {"on_each_member's_sign": {"agree": 5, "disagree": 0}, "on_each_pair's_order": {"agree": 7, "disagree": 0, "too_close_to_tell": 3}, "mean_difference": -0.014, "mean_absolute_difference_as_percent_of_the_mean_size": 1.9, "mean_absolute_difference_in_changes_between_members_as_percent_of_their_mean_size": 17.9}, "RPBE against r²SCAN+rVV10": {"on_each_member's_sign": {"agree": 5, "disagree": 0}, "on_each_pair's_order": {"agree": 9, "disagree": 0, "too_close_to_tell": 1}, "mean_difference": 0.622, "mean_absolute_difference_as_percent_of_the_mean_size": 83.4, "mean_absolute_difference_in_changes_between_members_as_percent_of_their_mean_size": 17.9}}}]}